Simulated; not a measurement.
{"formula": "BaFe2Al9", "space_group": "P6/mmm", "property": "surface energy and work function", "of": {"face": "(1 0 -1 0)", "terminations": ["BaAl, with 2 Al at 1.50 Å beneath it as cut", "2 Al, with Fe at 0.80 Å beneath it as cut"]}, "method": {"name": "r²SCAN on a slab", "program": "dft", "known_error": "In our r²SCAN tests on four faces of Fe and Ni, work functions were 0.25 to 1.0 eV too low, and Fe's mean surface energy matched measurement; other magnets' are untested."}, "notes": ["The slab was started in the crystal's magnetic order, and no other was tried at the face.", "The surface stress is rough: in our test on one face of a metal, it went from 0.8 to 1.9 N/m with the mesh and the thickness.", "The moments are sizes, for each element's outermost atoms, however deep those lie. Each is within a sphere whose radius is about 0.4 of its atom's shortest bond, so a change in that bond at the face changes the value by that alone.", "The cut breaks 25.5 Ba–Al (3.59 to 3.99 Å), 19.1 Al–Al (2.84 to 3.00 Å) and 3.2 Fe–Al (2.30 Å) bonds per nm², for the two new faces together.", "The slab's two sides differ, so its energy and stress are their means, and any pair of numbers is in the order of the terminations.", "The slab is bare and stoichiometric. A learned potential (PET-OMat) chose its cut and starting positions, from which r²SCAN relaxed it, with its middle held. A reconstruction may have been missed, and no other thickness was tried.", "The remaining notes are on the crystal's structure and ground state.", "r²SCAN can give a metal moments that are too large, or that the real one lacks, and can choose the wrong order."], "structure": {"cell": {"a": 7.98, "c": 3.935}, "sites": [["Ba", "1a", 0, 0, 0], ["Fe", "2c", "1/3", "2/3", 0], ["Al", "3f", 0.5, 0, 0], ["Al", "6m", 0.2168, 0.4336, 0.5]], "relaxed_in": "r²SCAN", "starting_structure": "a calculated one from the Materials Project", "slab": {"atoms": 48, "thickness_A": 13.8, "surface_cell": {"a": 7.87, "b": 7.98, "gamma": 90.0}}}, "values": {"mean_surface_energy_J_per_m2": 1.29, "work_function_eV": [3.35, 4.2], "mean_tensile_surface_stress_averaged_over_directions_N_per_m": 0.6, "outer_atoms_move_out_from_slab_middle_A": [{"Ba": -0.27, "Al": 0.1}, {"Al": -0.14}], "moment_within_spheres_of_topmost_atoms_μB": [{"Fe": 1.4}, {"Fe": 2.04}], "their_moment_within_spheres_in_the_crystal_μB": [{"Fe": 1.19}, {"Fe": 1.19}]}, "ground_state": {"method": "r²SCAN", "program": "dft", "energy_above_hull_meV_per_atom": 0, "magnetic_order": "antiferromagnetic"}, "notes_on_the_results": {"notes": ["Another cut of this face gives 1.27 J/m²."]}, "run_times": {"this_property": ["The learned potential PET-OMat, first guess at the structure, which DFT may not use (24 atoms): 9 s on 4 vCPUs (AMD EPYC).", "The learned potential PET-OMat, screening and relaxations of candidate slabs, 4 runs: from 52 s (at most 96 atoms, 1 face) to 2.7 min (at most 96 atoms, 7 faces) on 16 vCPUs (AMD EPYC), summing to 6.9 min.", "r²SCAN relaxation in a fixed cell, 6 runs (spin-polarised, cell with vacuum): from 51 s (48 atoms, 25 k-points, 5 steps) to 2.9 min (72 atoms, 15 k-points, 6 steps) on 16 vCPUs (AMD EPYC), summing to 10 min.", "r²SCAN single point, 9 runs (spin-polarised): from 22 s (24 atoms, 441 k-points) to 3.6 min (72 atoms, 28 k-points, cell with vacuum) on 16 vCPUs (AMD EPYC), summing to 15 min.", "Together these used 8.7 vCPU-hours.", "These runs were for 6 cuts of its faces together."]}}